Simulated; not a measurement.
{"formula": "Tl2Fe(CO3)2", "space_group": "C2/m", "property": "band gap", "method": {"name": "HSE06, without phonons or spin–orbit coupling, but for the values that name the coupling", "program": "dft", "known_error": "In our tests on 44 magnetic insulators of 3d metals, HSE06 missed the measured gap, mostly an edge of absorption, by 0.7 eV on average, and was usually too wide."}, "notes": ["Whether the gap is direct is judged in the zone of the magnetic cell, which is twice as large as the crystal's primitive cell and folds its bands.", "Excitations within a partly filled d shell can absorb light far below this gap.", "That is with the moments along c, and is only an estimate, since a magnet's band edges may be other states in the two methods.", "The remaining notes are on the crystal's structure and ground state.", "r²SCAN+U+rVV10 can choose the wrong magnetic order, or give one to a crystal that really has none.", "With a U, an order of the d orbitals can distort a crystal far more than it really does."], "values": {"band_gap_eV": 2.97, "gap_type": "indirect", "least_direct_gap_eV": 3.08, "band_gap_with_spin_orbit_eV": 2.78, "sizes_of_the_largest_moments_within_atomic_spheres_μB": {"Fe": 3.49}}, "structure": {"cell": {"a": 9.009, "b": 5.204, "c": 7.052, "beta": 116.11}, "sites": [["Tl", "4i", 0.2122, 0, 0.6344], ["Fe", "2a", 0, 0, 0], ["C", "4i", 0.3937, 0, 0.1895], ["O", "4i", 0.2531, 0, 0.1973], ["O", "8j", 0.034, 0.2855, 0.8057]], "relaxed_in": "r²SCAN+U+rVV10 (U = 2.5 eV on Fe)", "starting_structure": "a calculated one from the Alexandria database"}, "ground_state": {"method": "r²SCAN+U+rVV10", "program": "dft", "energy_above_hull_meV_per_atom": 20, "band_gap_eV": 2.47, "band_gap_with_spin_orbit_eV": 2.27, "magnetic_order": "antiferromagnetic"}, "notes_on_the_results": {"notes": ["The gap with spin–orbit coupling is HSE06's, less the 0.19 eV that the coupling takes from the gap in r²SCAN+U+rVV10 on this structure.", "The remaining notes are on the crystal's structure and ground state.", "The crystal's relaxation began in space group R-3m with 11 atoms in the primitive cell, and didn't keep that symmetry."]}, "run_times": {"this_property": ["HSE06 single point with band energies (22 atoms, 24 k-points, bands at 7 k-points, spin-polarised): 2.2 min on 16 vCPUs (Intel Xeon)."]}}